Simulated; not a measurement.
{"formula": "SrCa2N", "space_group": "R-3m", "property": "optical response and colour of a metal", "method": {"name": "r²SCAN+rVV10", "program": "dft", "known_error": "In our tests on 21 metals, its reflectance near 633 nm missed the measured one by 4 percentage points in the median, but by 19 to 28 in copper, TiN and AuAl₂, and in an earlier test by 38 in VN."}, "notes": ["The spectrum is that of independent particles, without local fields or spin–orbit coupling. The free electrons' damping isn't calculated, but taken as 0.1 eV. The transitions between bands are smeared by 0.1 eV, and their lifetimes, which would smooth peaks and dips, are left out.", "A reflectance is a flat surface's at normal incidence, and the colour is that of its mirror reflection in daylight. They and ε are means over polarisations. The film is free-standing and has that mean ε, and the sunlight is AM1.5G. The sphere is far smaller than the wavelength, and a value for a range is a mean over photon energy.", "Local fields would change ε most for light polarised perpendicular to its layers.", "The lowest plasmon is taken as the first energy at which ε₁ rises through zero with an ε₂ under 2, or under 5 if that zero is sharp. The strongest peak of energy loss can lie far higher."], "values": {"unscreened_plasma_energy_of_free_electrons_eV": 2.74, "least_unscreened_plasma_energy_over_polarisations_eV": 1.26, "polarisation_of_plasmon_and_onset": "across c", "lowest_plasmon_eV": 4.55, "interband_onset_eV": 0.44, "width_of_clear_window_above_plasmon_eV": 0.0, "reflectance_percent": {"450 nm": 23, "550 nm": 39, "633 nm": 46, "650 nm": 48}, "permittivity_at_633_nm": {"ε1": -2.6, "ε2": 6.2}, "interband_ε2": {"0.5 eV": 3.8, "0.75 eV": 6.1, "1 eV": 14, "1.25 eV": 16, "1.5 eV": 14, "2 eV": 5.9, "3 eV": 3.1, "5 eV": 3.0}, "plasmonic_quality_−ε1/ε2_at_633_nm": 0.42, "colour_CIELAB": {"L*": 68, "a*": 4, "b*": 21, "C*": 21}, "sunlight_absorbed_by_an_opaque_piece_percent": 58, "daylight_through_a_10_nm_film_percent": 63, "width_of_hyperbolic_range_eV": 0.21, "absorption_of_a_small_sphere_in_water_um2_per_um3": {"400 to 700 nm": 39, "700 to 1350 nm": 10}, "mean_interband_ε2_from_800_to_2500_nm": 11}, "structure": {"cell": {"a": 3.71, "c": 29.915}, "sites": [["Sr", "3a", 0, 0, 0], ["Ca", "6c", 0, 0, 0.2075], ["N", "3b", 0, 0, 0.5]], "relaxed_in": "r²SCAN+rVV10", "starting_structure": "a calculated one from the Alexandria database"}, "ground_state": {"method": "r²SCAN+rVV10", "program": "dft", "energy_above_hull_meV_per_atom": 111, "magnetic_order": "none"}, "notes_on_the_results": {"notes": ["The free electrons' plasma energy is 2.74 eV (3.2 across c and 1.3 along c). The plasmon is given for light polarised across c, where the crystal conducts best. That polarisation's ε₁ first rises through zero at 0.75 eV, but with an ε₂ of 5.2 that is too damped to count as a plasmon. The lowest zero that is sharp, or has little loss, is the plasmon at 4.55 eV. By axis, the lowest plasmons are: 4.55 eV (a zero at 0.75 eV is too damped) across c and 7.30 eV (a zero at 0.25 eV is too damped) along c.", "Up to 8 eV, the mean ε₂ of the transitions between bands has local peaks of 17 at 1.3 eV, 4.3 at 4.1 eV and 3.0 at 5.0 eV. For light polarised across c, the ε₂ of the transitions between bands first reaches 1 at 0.44 eV. It is over 1 at the plasmon, so no clear window, in which it would stay under 1, opens there.", "At 633 nm, depending on the polarisation, it reflects 49% across c and 41% along c, a contrast of 8 points.", "Between 0.5 and 5 eV, a small sphere of it in water absorbs with its most prominent peak at 4.32 eV, where its cross-section for each volume is 75 μm² per μm³ and ε is −0.86 + 3.1i for the polarisation that absorbs most. The sphere's plasmon needs ε₁ near −3.5 and a small ε₂.", "From 0.48 eV to 0.69 eV the crystal is hyperbolic: ε₁ is negative for one polarisation and positive for another, and in both larger in size than ε₂. The loss matters least at 0.60 eV, where ε is −14 + 5.8i across c and 13 + 9.8i along c. Its lower end is set by the positive ε₁, and just beyond it ε is 11 + 11i along c. Its upper end is set by the negative ε₁, and just beyond it ε is −4.3 + 4.6i across c."]}, "run_times": {"this_property": ["r²SCAN+rVV10 single point with independent-particle optics (4 atoms, 675 k-points, 67 bands, k·p interpolation between the k-points): 48 s on 4 vCPUs (Intel Xeon)."]}}